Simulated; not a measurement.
{"formula": "RaV2O5", "space_group": "Pmmn", "property": "refractive index and optical absorption", "method": {"name": "r²SCAN+U by independent particles, moved to HSE06's gap, without excitons, local fields, phonons or spin–orbit coupling", "program": "dft", "known_error": "We have no test on magnets, and in our tests on 54 other crystals with direct gaps over 1.2 eV, it missed the refractive index measured below the gap by 3% on average."}, "notes": ["In a magnet one shift for all transitions is crude, and those within an ion's own shell, which colour many such crystals, are missing.", "The onsets share the error of HSE06's gap. In our tests on seven magnetic oxides of Ti or V, HSE06's gap was 0.9 to 2.2 eV wider than the measured one.", "Coordinates of k are in the reciprocal axes of the conventional cell.", "The remaining notes are on the crystal's structure and ground state.", "Nearly all the compounds of Ra from which the hull is built are copies of like elements' compounds, so a missing competing phase is likelier than usual.", "r²SCAN+U can choose the wrong magnetic order, or give one to a crystal that really has none.", "A U can give moments to a compound with one d electron that really has none, as it does the metal SrVO₃, and VO₂, whose ions really pair."], "structure": {"origin_choice": 2, "cell": {"a": 3.918, "b": 10.609, "c": 5.807}, "sites": [["Ra", "2a", 0.25, 0.25, 0.1034], ["V", "4e", 0.25, 0.5942, 0.406], ["O", "2b", 0.25, 0.75, 0.5647], ["O", "4e", 0.25, 0.0742, 0.5177], ["O", "4e", 0.25, 0.6032, 0.122]], "relaxed_in": "r²SCAN+U (U = 1 eV on V)", "starting_structure": "a guess, made by putting other elements into another crystal's structure, with its cell estimated from like compounds, by learned potentials and a fit to DFT's volumes"}, "values": {"refractive_index_at_long_wavelengths": 1.98, "electronic_permittivity": 3.93, "refractive_index_at_589_nm": 2.04, "refractive_index_at_589_nm_by_polarisation": {"along a": 2.0, "along b": 1.99, "along c": 2.12}, "birefringence_at_long_wavelengths": 0.13, "birefringence_at_589_nm": 0.121, "abbe_number": 23, "onset_of_direct_absorption_at_1_per_μm_eV": 3.49, "onset_above_band_gap_eV": 0.12, "onset_of_direct_absorption_at_10_per_μm_eV": 4.1, "direct_absorption_at_589_nm_per_μm": 0, "efficiency_of_an_ideal_solar_cell_0.5_μm_thick_by_direct_absorption_percent": 1.3}, "ground_state": {"method": "r²SCAN+U", "program": "dft", "energy_above_hull_meV_per_atom": 48, "magnetic_order": "antiferromagnetic"}, "notes_on_the_results": {"notes": ["Every transition is moved up by 1.57 eV, which makes the least direct gap 3.49 eV, as in HSE06. The band gap in HSE06 is 3.37 eV, and without phonons nothing is absorbed between the two.", "The transition across r²SCAN+U's least direct gap, at a point near k = (0.25, 0.33, 0.07), is weak: its Kane energy 2|p|²/m is 0.01 eV, as a mean over polarisations (0.00 along a, 0.01 along b and 0.02 along c). No transition at that point up to 3.0 eV higher has a mean Kane energy of 1 eV.", "Up to 10 eV, the mean ε₂, smoothed by 0.1 eV, has peaks of 1.5 at 4.2 eV, 0.67 at 4.9 eV, 5.8 at 7.8 eV and 5.1 at 9.2 eV."]}, "run_times": {"this_property": ["HSE06 single point with band energies (16 atoms, 30 k-points, bands at 8 k-points, spin-polarised): 71 s on 32 vCPUs (Intel Xeon).", "r²SCAN+U single point with independent-particle optics, 2 runs (16 atoms, 168 k-points, spin-polarised): 80 s (1 k-point for the optics, 54 empty bands) and 26 min (81 empty bands, k·p interpolation between the k-points) on 16 vCPUs (Intel Xeon).", "Together these used 7.9 vCPU-hours."]}}